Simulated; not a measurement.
{"formula": "Mg", "space_group": "P6_3/mmc", "property": "the elastic constants, and the bulk, shear and Young's moduli", "method": {"name": "small strains, starting from the crystal as relaxed in r²SCAN+rVV10", "program": "our DFT code", "run_in": "r²SCAN+rVV10", "as_run": ["Our DFT code strained the relaxed crystal, in r²SCAN+rVV10."], "in_general": "The cell is strained slightly along each independent direction, its atoms are relaxed, and the elastic constants are read from the stresses, in the ground state's own method and magnetic order. The moduli are Hill's means for a dense polycrystal at 0 K. They say how a perfect crystal gives at first, and nothing of when it yields or breaks. Our DFT code, VASP or ABINIT gives the forces and stresses, and our own scripts fit the constants to them. Outside our DFT code they also relax the atoms, and they correct VASP's stress for its cutoff."}, "notes": ["Our DFT code strained the relaxed crystal, in r²SCAN+rVV10."], "values": {"bulk_modulus_in_GPa": 40, "shear_modulus_in_GPa": 23, "Young's_modulus_in_GPa": 57}, "structure": {"cell": {"a": 3.175, "c": 5.147}, "sites": [["Mg", "2c", "1/3", "2/3", 0.25]], "relaxed_in": "r²SCAN+rVV10", "starting_structure": "a measured one from the Crystallography Open Database"}, "notes_on_the_results": {"notes": ["Elastic constants in GPa (atoms relaxed under strains of about 2%, x along a and y in the plane of a and b): C₁₁ = 69.9, C₁₂ = 30.1, C₁₃ = 21.4, C₃₃ = 76.6, C₄₄ = 23.0.", "A polycrystal, by Hill's mean: bulk modulus 40.2 GPa, shear modulus 22.6 GPa, Young's modulus 57.0 GPa, Poisson's ratio 0.26."]}, "run_times": {"this_calculation": ["Our DFT code, r²SCAN+rVV10 relaxation in a fixed cell for the elastic constants, 4 runs (2 atoms, 10,816 k-points): from 3 s (1 step) to 62 s (3 steps) on 16 vCPUs (AMD EPYC), summing to 87 s."]}}